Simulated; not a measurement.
{"property": "capture of carriers at a defect's level", "host": "Hf₀.₅Zr₀.₅O₂ in hafnia's polar orthorhombic form, with Hf and Zr in alternate (001) planes", "formula": "HfZrO4", "space_group": "Pc", "defect": "N on a site of O next to N on a site of O", "symbol": "N_O–N_O", "level": "(0/-1)", "lies_on": "site 1 of O's 4 kinds (1 Hf and 2 Zr at a mean 2.11 Å in the crystal) and site 2 of O's 4 kinds (2 Hf and 1 Zr at a mean 2.11 Å in the crystal)", "method": "Every value is calculated by DFT, and not measured, in our plane-wave PAW DFT code. Each is under its method's name: the screened hybrid HSE06; DD-r²SCAN, which is r²SCAN with a share of 1/ε∞ = 0.205 of unscreened exact exchange; the middle-range hybrid HISS; or plain r²SCAN, whose gap is too narrow. The cell has 144 sites, on r²SCAN's lattice, with one mean-value k-point and smooth cutoffs centred on 510 eV (HSE06 and HISS) and 540 eV (DD-r²SCAN and r²SCAN). Each charge's start came from a search of many sites, shapes and spins in r²SCAN and HSE06, on an earlier build. HSE06 relaxed those starts. To find two states that a downhill path joins, one charge's structure is then given the other charge and relaxed. Each method relaxed both states at those spins, and followed each along the line through the minima, with closed shells kept unpolarised. Lower electronic states were searched for at both minima's structures, and not at the other points. The points take a looser SCF tolerance than the default, which moved a test's energy by under 0.2 meV. Where the carrier leaves its orbital on the defect, the difference of the two curves is extended as a straight line. Levels have Kumagai and Oba's correction (Phys. Rev. B 89, 195205), and count from that method's own band edges. The ions beyond the cell are added, as a second vibration that a point charge displaces, to the relaxation energies, Huang–Rhys factors, light, barriers and cross-sections. Cross-sections follow Alkauskas, Yan and Van de Walle (Phys. Rev. B 90, 075202), on each method's anharmonic curves. All take HSE06's electron–phonon coupling with the bands within 26 meV of the edge, uncorrected for the cell's charge, and a point charge's Sommerfeld factor at HSE06's harmonic mean mass. That analysis is by our own code. There is no spin–orbit coupling, dispersion term, vibrational entropy or narrowing of the gap by vibrations.", "lab_check": {"result": "This kind missed most of the marks that were set before it was compared with measurements. Only its levels passed. The figures are HSE06's, mostly for Si, Ge and GaN, and no gate oxide or silicon nitride was checked.", "levels": "Passed in HSE06 and DD-r²SCAN, and missed in the other two. 55 of 57 were found, and missed by 0.13 eV on average (10% of the gap), and by up to 0.67. DD-r²SCAN's missed by 0.13, HISS's by 0.18 and r²SCAN's by 0.28. Differences within a host missed by 0.14 eV, which is 90% of their mean size, though those over 0.2 eV had the right sign in 93% of pairs. The only three in oxides (Ga₂O₃ and ZnO) were all about 0.4 eV too shallow (34 to 71% of their depth). HSE06's gaps of GaN and AlN are 8% too narrow, and the other hybrids' 5 to 16% too wide. Oxides' gaps may be further off.", "relaxation_energies": "Missed. 20 were too large by 0.17 eV on average (53% of the measured mean), as an offset and not a factor, and the other hybrids' were larger still. In GaN about 0.07 eV of that comes from how the measured ones are defined. Changes within a host were good to 28%, and those over 0.1 eV had the right sign in 96% of pairs. Ten phonon energies were 37% too low, largely as they leave out the ions beyond the cell.", "light": "Missed. All 16 energies were too low, by 0.45 eV on average (17%; DD-r²SCAN's missed by 12% and HISS's by 11%) and by up to 1.3 in ZnO, though changes over 0.2 eV within a host all had the right sign. Ten widths in GaN were within 11% on average, but their order was unreliable.", "cross_sections": "Missed badly. 30 of 44 got a value. The 16 that release under three times their relaxation energy were off by a median factor of 10, and by up to 10⁵. The other 14 were off by a median factor of about 6,000, and by up to 10¹⁰ or more, nearly all too low, as were all 7 at attractive centres.", "barriers": "Missed. The cross-sections' own had a value for only 11, which missed by 0.02 eV on average, or as much as their size. Of the 16 classical barriers on the curves, 8 were under 0.1 eV, and the rest were 0.12 to 2.3 eV. So a high barrier or a small cross-section here doesn't show that the real capture is slow."}, "known_error": "A random sample, of 69 levels of 25 defects, was repeated in HSE06 in a cell about twice as large, at one k-point. In gaps over 2 eV the levels moved by 0.3% of the gap on average, the relaxation energies by 1.5% of their mean and the barriers by 5% of theirs. In narrower gaps those were 1.3%, 7% and 27%, the last mostly in a few cases. Cross-sections typically moved under twofold, but at worst by over 10⁵ (in Ge). By the later, fuller set of those repeats, about one in nine distances between the minima, and one in seven Huang–Rhys factors, moved by 10% or more. Searching 26 crossings in all coordinates changed their barriers by about 20% of their mean, and lowered 5 by over 0.1 eV. In a small cell, VASP's HSE06 repeated 172 sums of the two relaxation energies to 0.3% of their mean in the wider gaps, and to 0.5% in the narrower. In one more it ended in another electronic state, and was 55% higher. A barrier that rests on an extended curve is rough. Searching 61 defects again, with three times the random moves, found a lower state at 7 of their 183 stable charges (4%).", "definitions": "Q is the mass-weighted distance along the straight line from the higher charge's minimum (x = 0) to the lower's (x = 1). A charge's relaxation energy is its energy at the other's structure above its own minimum. Its phonon energy is from the cell's curvature along Q about that minimum, and its Huang–Rhys factor counts the phonons in its relaxation. A barrier on the curves is the least classical energy at which the two states meet, with the carrier at its band's edge. Tunnelling or a crossing off the line can make a real activation energy far lower, and a repulsive centre's field adds to it. Marcus's is (released − λ)²/4λ, for the mean relaxation energy λ, where the two are within twofold. A capture is inverted if it releases more than the final charge's relaxation energy. Light's energies are vertical ones, between the level and that band's edge. They're given where they lie in the gap and both charges keep the carrier on the defect, and don't show that it glows. A width is at half height, for a Gaussian. It takes one vibration along the line for all those in the cell, and so is narrower than they would give wherever soft and stiff ones both take part. A cross-section is for direct capture by many phonons alone, into one final structure, and is the coefficient over √(3kT/m), with the density-of-states mass. It leaves out capture through excited or hydrogen-like states, other vibrations, Auger capture and light, so a real one can be far larger. The carrier is taken to be in its band, though many oxides trap holes by themselves. A host's atom between the sites, with an empty site beside it, has sometimes just swung aside by about 1 Å, with its bonds whole. A small v is a vacancy.", "notes_with_values_in_HSE06_unless_they_name_another_method": ["In this host HSE06 traps a hole with no defect, about 0.35 eV from its band's edge. So a defect binds one only by as much as its level is deeper than that.", "Some of these results are doubtful; see the notes after them."], "band_gap_eV": {"HSE06": 5.62, "DD-r²SCAN": 6.33, "HISS": 6.49, "r²SCAN": 4.47}, "level_above_valence_band_eV": {"HSE06": 5.04, "DD-r²SCAN": 5.41, "HISS": 5.73, "r²SCAN": 4.2}, "distance_between_the_minima_u½Å": {"HSE06": 2.55, "DD-r²SCAN": 2.59, "HISS": 2.51, "r²SCAN": 2.38}, "longest_move_of_an_atom_Å": {"HSE06": 0.17, "DD-r²SCAN": 0.17, "HISS": 0.16, "r²SCAN": 0.17}, "part_of_each_relaxation_energy_from_ions_beyond_the_cell_eV": 0.29, "states": [{"charge": 0, "net_spin_μB": 0, "structure_in_HSE06": "One N lies 0.34 Å from a 3-fold site of O, with 1 N at 1.47 Å, 2 Zr at 2.10 to 2.14 Å, 1 Hf at 2.12 Å and 1 O at 2.72 Å. One N lies between the sites, with 1 N at 1.47 Å, 2 Hf at 2.08 to 2.13 Å, 1 Zr at 2.26 Å and 2 O at 2.47 to 2.67 Å. A 3-fold site of O is empty, 2.51 Å from the N and 1.16 Å from the N. Those two atoms are 1.47 Å apart.", "relaxation_energy_eV": {"HSE06": 0.94, "DD-r²SCAN": 0.98, "HISS": 1.02, "r²SCAN": 0.83}, "phonon_energy_meV": {"HSE06": 29, "DD-r²SCAN": 30, "HISS": 32, "r²SCAN": 29}, "Huang_Rhys_factor": {"HSE06": 26.0, "DD-r²SCAN": 27.0, "HISS": 27.0, "r²SCAN": 22.0}}, {"charge": -1, "net_spin_μB": 1, "structure_in_HSE06": "One N lies on a 3-fold site of O, with 1 N at 1.47 Å, 2 Zr at 2.10 to 2.11 Å, 1 Hf at 2.14 Å and 1 O at 2.70 Å. One N lies between the sites, with 1 N at 1.47 Å, 2 Hf at 2.04 to 2.10 Å, 1 Zr at 2.22 Å and 2 O at 2.44 to 2.65 Å. A 3-fold site of O is empty, 2.66 Å from the N and 1.29 Å from the N. Those two atoms are 1.47 Å apart.", "relaxation_is_a_rough_one_from_an_extended_curve_in": "r²SCAN", "relaxation_energy_eV": {"HSE06": 0.75, "DD-r²SCAN": 0.82, "HISS": 0.88, "r²SCAN": 0.62}, "phonon_energy_meV": {"HSE06": 26, "DD-r²SCAN": 27, "HISS": 29, "r²SCAN": 25}, "Huang_Rhys_factor": {"HSE06": 21.0, "DD-r²SCAN": 23.0, "HISS": 24.0, "r²SCAN": 17.0}}], "electron_capture": {"reaction": "N_O–N_O(0) + e⁻ → N_O–N_O(-1)", "centre": "neutral", "energy_released_eV": {"HSE06": 0.57, "DD-r²SCAN": 0.92, "HISS": 0.77, "r²SCAN": 0.27}, "barrier_rests_on_an_extended_curve_in": "DD-r²SCAN and r²SCAN", "barrier_on_the_curves_eV": {"HSE06": 0.01, "DD-r²SCAN": 0.0, "HISS": 0.0, "r²SCAN": 0.06}, "Marcus's_barrier_eV": {"HSE06": 0.02, "DD-r²SCAN": 0.0, "HISS": 0.01, "r²SCAN": 0.07}, "emitted_light_eV": {"DD-r²SCAN": 0.1}, "absorbed_light_that_frees_the_carrier_eV": {"HSE06": 1.52, "DD-r²SCAN": 1.91, "HISS": 1.79, "r²SCAN": 1.1}, "direct_multiphonon_cross_section_at_300_K_cm²": {"HSE06": 1.1e-14, "DD-r²SCAN": 1.6e-14, "HISS": 1.3e-14, "r²SCAN": 1.9e-15}, "its_range_among_the_hybrids_in_decades": 0.2, "in_HSE06": {"coupling_eV_per_u½Å": 0.027, "coupling_taken_at": "N_O–N_O(-1)", "Sommerfeld_factor_at_300_K": 1.0, "coefficient_at_300_K_cm³_per_s": 9.5e-08, "cross_section_cm²": {"150 K": 1.7e-14, "450 K": 8.2e-15}, "its_activation_energy_near_300_K_eV": -0.02}}, "hole_capture": {"reaction": "N_O–N_O(-1) + h⁺ → N_O–N_O(0)", "centre": "attractive", "energy_released_eV": {"HSE06": 5.04, "DD-r²SCAN": 5.41, "HISS": 5.73, "r²SCAN": 4.2}, "barrier_on_the_curves_eV": {"HSE06": "over 2.5", "DD-r²SCAN": "over 2.5", "HISS": "over 2.5", "r²SCAN": "over 2.5"}, "Marcus's_barrier_eV": {"HSE06": "over 2.5", "DD-r²SCAN": "over 2.5", "HISS": "over 2.5", "r²SCAN": "over 2.5"}, "emitted_light_eV": {"HSE06": 4.1, "DD-r²SCAN": 4.42, "HISS": 4.71, "r²SCAN": 3.37}, "its_width_at_0_K_eV": {"HSE06": 0.49, "DD-r²SCAN": 0.5, "HISS": 0.51, "r²SCAN": 0.48}, "absorbed_light_that_frees_the_carrier_eV": {"DD-r²SCAN": 6.23}, "doubts_on_the_cross_section": "In HSE06 the capture releases over three times its relaxation energy, where one vibration gives far too little, and other routes usually take over. An attractive centre often captures much faster through its hydrogen-like states.", "direct_multiphonon_cross_section_at_300_K_cm²": {"HSE06": "under 1e-24", "DD-r²SCAN": "under 1e-24", "HISS": "under 1e-24", "r²SCAN": "under 1e-24"}, "in_HSE06": {"coupling_eV_per_u½Å": 0.0099, "coupling_taken_at": "N_O–N_O(0)", "Sommerfeld_factor_at_300_K": 9.0}}, "agreement_between_methods": {"the_level_lies": {"in the gap's upper half": "HSE06, DD-r²SCAN, HISS and r²SCAN"}, "the_lower_barrier_on_the_curves_is": {"the electron's": "HSE06, DD-r²SCAN, HISS and r²SCAN"}, "the_electron's_capture_is": {"not inverted": "HSE06, HISS and r²SCAN", "inverted": "DD-r²SCAN"}, "the_hole's_capture_is": {"inverted": "HSE06, DD-r²SCAN, HISS and r²SCAN"}, "range_of_λ_among_the_hybrids_as_percent_of_its_mean": 11}, "atoms_in_HSE06": {"orbital_that_takes_the_carrier": "By Löwdin's projections at x = 0.5 and one k-point, which can make like atoms differ, it has 48% on Zr3 (mostly d), 12% on Hf2 (mostly d) and 6% on Zr4 (mostly d), and 3% on the half of the atoms that is furthest from the defect.", "bonds_and_near_distances_that_change_most_Å_from_0_to_-1": ["Zr3–O11 2.126 → 2.240", "Hf2–N1 2.968 → 3.063", "Zr3–O10 2.061 → 2.141", "Zr5–O10 2.318 → 2.258", "Hf4–O8 2.181 → 2.122", "Hf3–O9 2.157 → 2.103"], "columns": "atom | place at x = 0, in Å from the defect's middle | move to x = 1, in Å | moments at x = 0 and 1, in μB | Bader charges likewise", "nearest_atoms": ["N1 | -0.69 0.09 1.11 | -0.05 -0.07 0.14 | 0.00 0.02 | -1.19 -1.19", "N2 | 0.28 -0.07 0.02 | -0.07 0.01 0.12 | 0.00 0.04 | -1.15 -1.17", "Hf1 | -1.45 -1.14 -0.43 | 0.01 0.01 0.02 | 0.00 0.05 | 2.65 2.63", "Zr1 | -1.64 1.68 2.11 | -0.02 0.01 0.01 | 0.00 0.01 | 2.70 2.69", "Hf2 | 1.38 1.73 -0.24 | -0.04 -0.08 -0.04 | 0.00 0.13 | 2.73 2.67", "Zr2 | 0.94 -0.99 1.97 | -0.01 -0.02 0.04 | 0.00 0.01 | 2.62 2.61", "Zr3 | 1.03 -1.15 -3.12 | -0.03 0.10 0.04 | 0.00 0.44 | 2.71 2.35", "O1 | -0.25 -2.28 -1.76 | -0.01 -0.02 0.03 | 0.00 0.01 | -1.40 -1.41", "O2 | 1.90 0.82 1.66 | 0.00 -0.01 0.01 | 0.00 0.00 | -1.35 -1.34", "O3 | 2.92 0.60 -1.13 | 0.06 0.01 0.01 | 0.00 0.02 | -1.39 -1.40", "O4 | -0.19 -2.57 0.82 | 0.01 -0.02 0.02 | 0.00 0.00 | -1.39 -1.39", "O5 | -0.24 2.56 -1.64 | -0.02 0.05 0.00 | 0.00 0.02 | -1.40 -1.41", "O6 | -2.26 0.57 -1.25 | 0.01 0.02 0.04 | 0.00 0.01 | -1.38 -1.39", "O7 | -0.05 2.76 0.89 | -0.02 -0.04 -0.01 | 0.00 0.00 | -1.37 -1.38", "O8 | -0.75 -0.07 -3.64 | -0.04 0.01 -0.09 | 0.00 0.02 | -1.38 -1.39", "O9 | 1.83 0.63 -3.67 | 0.04 0.03 -0.08 | 0.00 0.02 | -1.37 -1.38", "Zr4 | -1.66 1.63 -2.97 | 0.03 -0.02 0.02 | 0.00 0.07 | 2.74 2.71", "O10 | -0.06 -2.44 -4.30 | -0.03 -0.01 0.02 | 0.00 0.01 | -1.37 -1.39", "O11 | 2.57 -2.06 -4.28 | 0.04 -0.01 0.01 | 0.00 0.01 | -1.38 -1.39", "Zr5 | -1.66 -3.42 -2.95 | 0.01 0.03 -0.01 | 0.00 0.01 | 2.74 2.73", "Hf3 | 1.31 1.66 -5.50 | 0.01 0.01 -0.02 | 0.00 0.01 | 2.78 2.77", "Hf4 | -1.33 -1.04 -5.51 | 0.01 -0.01 -0.02 | 0.00 0.01 | 2.78 2.77"]}, "curves_in_HSE06": {"columns": "x | Q in u½Å | the cell's energy in eV above its own minimum, of N_O–N_O(0) | of N_O–N_O(-1). Brackets mark a point that the curve leaves out, as one charge's electrons are changing their state there or before it, and a dash one that wasn't obtained.", "points": ["-1.90 | -4.86 | 2.607 | –", "-1.41 | -3.60 | 1.406 | –", "-0.93 | -2.38 | 0.606 | –", "-0.46 | -1.17 | 0.144 | (0.721)", "0.00 | 0.00 | 0.000 | 0.468", "0.25 | 0.64 | 0.042 | 0.281", "0.50 | 1.28 | 0.166 | 0.129", "0.75 | 1.91 | 0.372 | 0.033", "1.00 | 2.55 | 0.656 | 0.000", "1.52 | 3.87 | 1.486 | 0.147", "2.04 | 5.20 | 2.642 | 0.607", "2.57 | 6.55 | 4.123 | 1.404", "3.12 | 7.97 | 5.964 | 2.603"]}, "host_crystal": {"primitive_cell_Å": ["0.0000 5.0511 0.0000", "-0.0077 0.0000 5.0781", "5.2654 0.0000 -0.0080"], "supercell_matrix": [[-2, 1, -1], [1, -2, -1], [-1, -2, 1]], "nearest_image_Å": 12.5, "means_over_directions_in_r²SCAN": {"optical_permittivity": 4.88, "static_permittivity": 23.6, "mean_longitudinal_optical_phonon_meV": 83}, "masses_of_one_band_and_valley_in_HSE06": {"electron": {"density_of_states": 1.8, "harmonic_mean": 1.8}, "hole": {"density_of_states": 2.5, "harmonic_mean": 1.7}}}, "notes_on_the_results": {"notes_with_values_in_HSE06_unless_they_name_another_method": ["In N_O–N_O(0), N has left its site.", "N_O–N_O(0) is never the lowest charge (a negative U), by at least 0.10 eV: +1 and -2 are equal at 2.74 eV from the valence band's edge, though their lowest states and its own aren't all on one kind of site.", "This N_O–N_O(-1) lies 1.76 eV above the lowest that was found at that charge, which lies on site 2 of O's 4 kinds (2 Hf and 1 Zr at a mean 2.11 Å in the crystal) and site 3 of O's 4 kinds (2 Hf and 2 Zr at a mean 2.19 Å in the crystal). The level between the two charges' lowest states, which needs a change of site, is at 3.29 eV from the valence band's edge.", "In N_O–N_O(-1), N has left its site.", "N_O–N_O(-1) is never the lowest charge (a negative U), by at least 0.64 eV: +1 and -2 are equal at 2.74 eV from the valence band's edge, though their lowest states and its own aren't all on one kind of site."]}, "run_times": ["HSE06 relaxation and search for lower electronic states in our DFT code, 4 runs (144 atoms): 28 to 35 s each on one H100.", "HSE06 in our DFT code: both charges' relaxations, the points of both curves, and the searches for lower electronic states (144 atoms): 197 s on one H100.", "HSE06 relaxation of the perfect supercell, and band edges in the primitive cell, in our DFT code (144 atoms): 24 s on one H200.", "HSE06 electron–phonon couplings with the band edges in our DFT code (144 atoms): 138 s on one H100.", "DD-r²SCAN in our DFT code: both charges' relaxations, the points of both curves, and the searches for lower electronic states (144 atoms): 246 s on one H100.", "DD-r²SCAN relaxation of the perfect supercell, and band edges in the primitive cell, in our DFT code (144 atoms): 24 s on one H200.", "HISS in our DFT code: both charges' relaxations, the points of both curves, and the searches for lower electronic states (144 atoms): 276 s on one H100.", "HISS relaxation of the perfect supercell, and band edges in the primitive cell, in our DFT code (144 atoms): 34 s on one H200.", "r²SCAN in our DFT code: both charges' relaxations, the points of both curves, and the searches for lower electronic states (144 atoms): 1,018 s on 32 vCPUs (Intel Xeon 6975P-C).", "r²SCAN relaxation of the perfect supercell, and band edges in the primitive cell, in our DFT code (144 atoms): 17 s on 32 vCPUs (AMD EPYC)."]}